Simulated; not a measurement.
{"formula": "CsP2IO8", "space_group": "C2/m", "property": "relaxed structure and formation energy", "method": {"name": "r²SCAN", "program": "dft", "known_error": "On oxides and halides in our tests, it missed measured formation enthalpies by 0.07 eV per atom and volumes by 1% on average. Its competing phases and elements may have used any of our builds. Put on one zero, their energies agreed within 0.13 meV per atom in nine of ten, but about one magnetic run in fifty ended in another state."}, "notes": ["A learned potential took the relaxation's first steps, and DFT finished it. No distortion of lower symmetry was looked for, except any that an order of spins or orbitals brings, so the crystal may be unstable against one.", "The values with spin–orbit coupling rest on a further run, with no atom moved. All the others leave it out.", "The hull is built from a list of measured and predicted phases of these elements, in the same method. Most of those were relaxed by a learned potential and then loosely by DFT, which in a few left the potential's cell as it was.", "A label such as O1 counts that element's sites, in the structure's order.", "Our list of phases has no other structure of this formula, so none was compared.", "The gap in r²SCAN is typically 20 to 30% too narrow, by our tests.", "With spin–orbit coupling a gap in r²SCAN is usually too narrow, so it needn't be nearer the real one than the gap without."], "structure": {"cell": {"a": 8.324, "b": 5.35, "c": 8.983, "beta": 96.42}, "sites": [["Cs", "2a", 0, 0, 0], ["P", "4i", 0.3764, 0, 0.6886], ["I", "2c", 0, 0, 0.5], ["O", "4i", 0.2482, 0, 0.5469], ["O", "4i", 0.3151, 0, 0.8367], ["O", "8j", 0.0139, 0.2649, 0.33]], "relaxed_in": "r²SCAN", "before_relaxation": {"source": "a calculated one from the Alexandria database", "space_group": "C2/m", "cell": {"a": 8.509, "b": 5.384, "c": 9.146, "beta": 95.56}, "sites": [["Cs", "2a", 0, 0, 0], ["P", "4i", 0.3707, 0, 0.689], ["I", "2c", 0, 0, 0.5], ["O", "4i", 0.2423, 0, 0.5522], ["O", "4i", 0.3138, 0, 0.8381], ["O", "8j", 0.0216, 0.2641, 0.3318]]}}, "values": {"formation_energy_eV_per_atom": -1.683, "energy_above_hull_meV_per_atom": 29, "cohesive_energy_eV_per_atom": 4.3, "band_gap_eV": 2.92, "gap_is_direct": false, "least_direct_gap_eV": 3.17, "density_g_per_cm3": 3.76, "volume_Å3_per_atom": 16.56, "magnetic_order": "none", "formation_energy_with_spin_orbit_eV_per_atom": -1.676, "band_gap_with_spin_orbit_eV": 2.66, "least_direct_gap_with_spin_orbit_eV": 2.84, "dimensions_of_bonding": 3, "is_polar": false, "nearest_neighbours_Å": {"P–O": 1.48, "I–O": 2.06, "Cs–O": 3.15}, "neighbours": {"Cs": "10 O (2 at 3.15, 4 at 3.28 and 4 at 3.34 Å)", "P": "4 O (1 at 1.48 and 3 at 1.57 Å)", "I": "6 O (2 at 2.06 and 4 at 2.10 Å) [IO₆ octahedron, angles 85 to 95°]", "O1": "1 P at 1.57 Å and 1 I at 2.06 Å (P–O–I 138°)", "O2": "1 P at 1.48 Å and 3 Cs (1 at 3.15 and 2 at 3.34 Å)", "O3": "1 P at 1.57 Å, 1 I at 2.10 Å (P–O–I 134°) and 1 Cs at 3.28 Å"}, "lowest_mixture_of_other_formulas": [{"formula": "Cs2P4O11", "space_group": "P1", "share_of_atoms": 0.708, "formation_energy_eV_per_atom": -2.325, "structure_is_from": "our own calculations"}, {"formula": "I2O5", "space_group": "P2_1/c", "share_of_atoms": 0.292, "formation_energy_eV_per_atom": -0.221, "structure_is_from": "the Materials Project"}], "energy_above_that_mixture_meV_per_atom": 29}, "notes_on_the_results": {"notes": ["Through its 4 O, P shares corners with 3 I. Through its 6 O, I shares corners with 6 P. That count leaves out Cs.", "The formation energy is relative to bcc Cs, black P (measured enthalpies usually start from red P or else from white P, which lies higher), solid I₂ and O₂ molecules.", "The relaxed crystal is itself among the listed phases, one from Alexandria.", "No moments survive from a start with parallel spins.", "The band gap is indirect, from a point near k = (0.03, 0.39, 0.49) to the zone-boundary point k = (1, 0, −0.5). The least direct gap lies at the zone-boundary point k = (0, 0, 0.5). Here k is in the reciprocal axes of the conventional cell."]}, "run_times": {"relaxation_and_ground_state": ["The learned potential PET-MAD, first guess at the structure, which DFT may not use (12 atoms): 17 s on 4 vCPUs (AMD EPYC).", "r²SCAN single point, 3 runs (12 atoms): from 6 s (36 k-points) to 21 s (243 k-points) on 4 vCPUs (Intel Xeon), summing to 39 s.", "r²SCAN relaxation (12 atoms, 50 k-points, 9 steps): 23 s on 4 vCPUs (Intel Xeon).", "r²SCAN single point with band energies (12 atoms, 50 k-points, bands at 104 k-points): 5 s on 16 vCPUs (AMD EPYC).", "r²SCAN single point with band energies, 2 runs (12 atoms, 50 k-points): 10 s (bands at 15 k-points) and 25 s (bands at 55 k-points) on 4 vCPUs (Intel Xeon).", "r²SCAN+SOC single point with band energies, 2 runs (12 atoms, 36 k-points): 6 s (bands at 13 k-points) and 8 s (with a search for the band edges over many further k-points) on 16 vCPUs (AMD EPYC).", "Together these used 13 vCPU-minutes."]}}